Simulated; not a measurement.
{"formula": "CaAs2O6", "space_group": "P6_3/mcm", "property": "large polarons", "method": {"name": "r²SCAN, by Fröhlich's model and Feynman's solution of it, from the band masses, the Born charges and the vibrations at Γ", "program": "dft", "known_error": "In our tests on six simple semiconductors and halides, the electrons' coupling lay within 20% of the value that follows from measurements in five (listed by Devreese, arXiv:cond-mat/0004497) and was half of it in CuCl (whose measured phonon we took from memory), and holes, edges of d or f bands and compounds of Pb, Bi or Po weren't tested."}, "notes": ["Spin–orbit coupling is left out. Where an edge is made of the levels of As, other than s levels, it can change that carrier's mass severalfold, and the other values change with the mass.", "Masses are in electron masses, at the polar phonons' energy from each band edge, and α is the Fröhlich coupling. The model leaves out short-range forces, which can trap a carrier whatever its α.", "The remaining notes are on the crystal's structure and ground state.", "The gap in r²SCAN is typically 20 to 30% too narrow, by our tests."], "structure": {"cell": {"a": 4.831, "c": 10.293}, "sites": [["Ca", "2a", 0, 0, 0.25], ["As", "4d", "1/3", "2/3", 0], ["O", "12k", 0.3762, 0, 0.1]], "relaxed_in": "r²SCAN", "starting_structure": "a guess, made by putting other elements into another crystal's structure, and relaxing or resizing it with learned potentials"}, "values": {"electron_frohlich_coupling": 1.93, "electron_polaron_binding_meV": 146, "electron_polaron_mass_m_e": 0.76, "hole_frohlich_coupling": 5.87, "hole_polaron_binding_meV": null, "hole_polaron_mass_m_e": null, "mean_longitudinal_polar_phonon_meV": 74}, "ground_state": {"method": "r²SCAN", "program": "dft", "energy_above_hull_meV_per_atom": 6, "magnetic_order": "none"}, "notes_on_the_results": {"notes": ["ε∞ is 3.33 and ε₀ is 9.42, and 1/ε∞ − 1/ε₀, as a mean over directions, is 0.194. The longitudinal polar modes that screen most lie between 33 and 96 meV.", "Electrons, at Γ: the conductivity mass is 0.53, and α uses ⟨√m⟩² = 0.51. Summed over the polar modes, α is 1.93, and with a mean phonon of 74 meV the length √(ħ/2mω) is 10.0 Å. The polaron is bound by 146 meV, and its mass is 0.76.", "Holes, at K: the conductivity mass is 4.0, and α uses ⟨√m⟩² = 5.0. Summed over the polar modes, α is 5.87, and with a mean phonon of 76 meV the length √(ħ/2mω) is 3.2 Å. The polaron is bound by 495 meV, and its mass is 57. With the band's anisotropy, the coupling adds to the polaron's mass, to first order, as α = 9.20 would in a round band. By direction and band, the masses run from about 1.2 to 18 or more, so one mass stands for them only roughly. The polaron's binding and mass count as no value, since so strongly coupled a carrier may well trap itself and hop, which a large polaron's model doesn't describe. Many carriers would lie further from the edge than the band was followed, so the conductivity mass and the polaron's mass are rough.", "Each band within 0.12 eV of an edge is calculated out to 0.4 Å⁻¹ from it, and interpolated smoothly between the calculated directions. The conductivity mass is from the carriers' mean squared speed in those bands, by Boltzmann's weights. Their kT is set to two fifths of the phonons' energy, so that a parabolic band's current would be carried at that energy.", "For the coupling and the range of masses, a band is taken as a parabola in each direction, which understates α and the polaron's mass where it flattens further out. Where it doesn't reach the phonons' energy, the parabola is fitted where it comes nearest to that, and is rough. In the coupling, a split-off band counts by its Boltzmann factor at 300 K, or is left out if it's over 0.04 eV away and flat in some direction. A polaron's mass is the conductivity mass times the factor that Feynman's whole solution gives for the ellipsoid that best fits its band.", "The remaining notes are on the crystal's structure and ground state.", "The crystal lies 6 meV per atom above another structure of this formula, one from the Materials Project in space group P-31m."]}, "run_times": {"this_property": ["r²SCAN DFPT Γ-point phonons, permittivity and Born charges with their ground state (18 atoms, 75 k-points, further k-points of its own for the field's response): 72 s on 16 vCPUs (Intel Xeon).", "r²SCAN single point with band energies, 3 runs (18 atoms, 75 k-points): from 10 s (bands at 1 k-point) to 29 s (bands at 42 k-points) on 4 vCPUs (Intel Xeon), summing to 56 s.", "r²SCAN single point with band energies (18 atoms, 75 k-points, bands at 57 k-points): 7 s on 16 vCPUs (Intel Xeon).", "Together these used 25 vCPU-minutes."]}}